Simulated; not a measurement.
{"formula": "AgZnInSe3", "space_group": "Cm", "property": "point defect", "of": {"defect": "Zn vacancy"}, "method": {"name": "r²SCAN+rVV10 supercell at one k-point, searched from several starting structures in PBEsol, corrected for its size, and set against HSE06's band edges", "program": "VASP 6.6.1, with our DFT code for the band edges and the permittivity, and pydefect 0.10.1 for the correction", "known_error": "This sort of defect wasn't checked systematically, but donors' levels deeper than 0.1 eV were 0.4 eV from measured ones on average, and anion vacancies' 0.6 eV; formation energies were 0.5 eV off for Schottky and Frenkel pairs, nearly all in halides, and a like calculation of neutral oxygen vacancies was 0.8 eV off."}, "notes": ["The remaining notes are on the crystal's structure and ground state.", "r²SCAN+rVV10 puts Cu's and Ag's filled d levels too high, so such a compound's gap is typically 0.6 to 1.1 eV too narrow, and can close."], "caution": "Some of these results are doubtful; see the notes after them.", "values": {"host_band_gap_eV": 0.95, "stable_charges": [0, -1, -2], "further_charges_may_be_stable": true, "transition_levels": [{"charges": "0/-1", "above_valence_band_eV": null, "below_conduction_band_eV": null}, {"charges": "-1/-2", "above_valence_band_eV": 0.52, "below_conduction_band_eV": 0.43}], "formation_energy_with_fermi_level_at_valence_band_top_eV": {"0": null, "-1": 1.29, "-2": 1.81}, "formation_energy_with_fermi_level_in_mid_gap_eV": 0.81, "growth_for_these_energies": {"favours_the_defect": "most", "chemical_potentials_from_elements_at_0_K_eV": {"Zn": -1.64}, "in_equilibrium_with": ["the phases into which the crystal would decompose, in its place", "solid ZnSe from the Materials Project", "solid AgInSe₂ from the Materials Project", "solid AgSe₂ (structure by analogy)", "solid ZnIn₂Se₄ from the Materials Project"]}, "opposite_growth": {"chemical_potentials_from_elements_at_0_K_eV": {"Zn": -1.17}, "in_equilibrium_with": ["the phases into which the crystal would decompose, in its place", "elemental Ag", "solid AgInSe₂ from the Materials Project", "solid ZnIn₂Se₄ from the Materials Project"], "adds_to_formation_energy_eV": 0.47}, "unpaired_electrons": {"-1": 1, "-2": 0}}, "structure": {"cell": {"a": 13.861, "b": 4.132, "c": 5.985, "beta": 115.6}, "sites": [["Ag", "2a", 0, 0, 0], ["Zn", "2a", 0.3405, 0, 0.3465], ["In", "2a", 0.6696, 0, 0.6629], ["Se", "2a", 0.1792, 0, 0.9424], ["Se", "2a", 0.496, 0, 0.2661], ["Se", "2a", 0.8344, 0, 0.5642]], "relaxed_in": "r²SCAN+rVV10", "starting_structure": "a calculated one, made by putting other elements into a structure from the Materials Project or the Crystallography Open Database and relaxing it with the learned potential PET-OMat"}, "ground_state": {"method": "r²SCAN+rVV10", "program": "our DFT code", "energy_above_hull_meV_per_atom": 18, "magnetic_order": "none"}, "notes_on_the_results": {"notes": ["Charges from +2 to −2 were calculated, in a supercell of 48 atoms whose images lie 10.2 Å apart. There, at one mean-value k-point, away from Γ, VASP relaxed 26 defect structures with PBEsol, and then, with r²SCAN+rVV10, the best at each charge that the defect held. A relaxation stops, often at its first step in the second functional, once it is predicted to gain under 4 meV more in the first or 8 meV in the second, and that gain is counted. One that runs out of steps may have up to 50 meV left. The size correction (after Kumagai and Oba) uses a static permittivity of 9.7 to 10.5 by axis, from our DFT code's perturbation theory with r²SCAN. That functional gives this crystal a direct gap of only 0.42 eV, so the permittivity is a rough one, from a coarse k-mesh that avoids the points of high symmetry.", "Aligned by the mean electrostatic potential, HSE06's valence-band top lies 0.36 eV below r²SCAN+rVV10's, and its conduction-band bottom 0.24 eV above r²SCAN+rVV10's, whose gap is 0.35 eV with the supercell's settings. Unless it is said below, a deep level stays put while those edges move, so its depth changes by that edge's shift.", "The level (0/−1) isn't given: a further hole may well be held like the one before it, but this method can't show how deeply. It isn't known whether the defect can turn positive.", "At a charge of −2, its 4 nearest Se (at first 2.40 to 2.48 Å away) move about 0.2 Å inwards. At a charge of −1, with one unpaired electron and 58% of the atoms' spin on three Se and two Ag, its 4 nearest Se (at first 2.40 to 2.48 Å away) move by 0.1 to 0.3 Å inwards.", "These energies put the crystal 18 meV per atom above its competing phases of other formulas, which is within the functional's error, so it is taken as level with them, which narrows the chemical potentials' range or fixes them.", "The following capture's numbers are only for information, and aren't settled, since its level may in truth be shallow. At a charge of −2 the defect can capture a hole from the valence-band top, which frees 0.52 eV. The atoms then move, by 1.6 amu^½ Å in mass-weighted distance, and give 0.10 eV to phonons, so the emission peaks at 0.42 eV. Of that relaxation, 0.06 eV is the correction for the cell's size, mostly for the ions' polarisation beyond it. The motion and its forces are only those within the cell. They relax too little within the cell for the phonons' energy to be told from noise, but by a classical estimate the band is 0.17 eV wide at half its height at 300 K. As it came, that energy is 19 meV, for a Huang–Rhys factor of 5.4, which is only for information. The two states' parabolas cross 0.44 eV up, which is the classical barrier to capture without light. Any error in HSE06's gap passes into these energies.", "At a charge of +1 and 0 at least one starting structure didn't settle, or rearranged the whole cell, and is left out. At a charge of 0 or above, the vacancy's holes can bond the anions around it in many ways. So further starting structures brought those anions together, or moved one towards the empty site. The most promising new structures, if any, were also relaxed in r²SCAN+rVV10, and count where it finds them clearly lower. A still lower one isn't ruled out.", "These further numbers aren't settled. By r²SCAN+rVV10's own states, at +2, 0, −1 and −2, (0/−1) lies 0.64 eV inside the valence band. A carrier in a wide orbital is counted from its band edge there, and moves with it from r²SCAN to HSE06. The energy of a hole in a wide orbital depends on the cell. At its one k-point, the perfect crystal's highest filled level lies 0.37 eV below the valence-band top. At a charge of −1 the search for a trapped hole found one that is bound by 0.53 eV, but only 22% of it lies on its leading atom. The distortion that traps the hole costs 0.13 eV, so that its light would peak at 0.29 eV.", "These numbers aren't settled, and are only for information. With the Fermi level at the valence-band top, the formation energy came out at 1.18 eV or less at a charge of 0. A bound isn't a run's energy, but that of the next charge with a weakly bound carrier added.", "With the Fermi level at the valence-band top, the formation energy is 2.54 eV at a charge of +2. By these runs that charge is never stable, and in a larger cell the defect may not keep it.", "With the Fermi level less than 0.04 eV below the conduction-band bottom its energy is below zero, so it would form until it had pushed the Fermi level back.", "The depth of the level (−1/−2) is nearly all the valence-band top's move to HSE06's and the size correction, so it may in truth be shallow."]}, "run_times": {"this_property": ["Our DFT code, r²SCAN single point, 2 runs (6 atoms): 14 s (64 k-points) and 22 s (243 k-points) on 4 vCPUs (AMD EPYC).", "Our DFT code, r²SCAN single point with band energies (6 atoms, 144 k-points, bands at 283 k-points): 15 s on 16 vCPUs (AMD EPYC).", "Our DFT code, r²SCAN single point with band energies, 2 runs (6 atoms): 9 s (135 k-points, bands at 4 k-points) and 14 s (144 k-points, bands at 10 k-points) on 4 vCPUs (AMD EPYC).", "Our DFT code, HSE06 single point with band energies (6 atoms, 135 k-points, bands at 1 k-point): 85 s on 16 vCPUs (AMD EPYC).", "Our DFT code, HSE06 single point (6 atoms, 135 k-points): 72 s on 16 vCPUs (AMD EPYC).", "Our DFT code, r²SCAN DFPT permittivity and Born charges with their ground state (6 atoms, 48 k-points): 2.8 min on 4 vCPUs (AMD EPYC).", "Our DFT code, r²SCAN DFPT Γ-point phonons with their ground state (6 atoms, 48 k-points): 4.2 min on 16 vCPUs (AMD EPYC).", "pydefect, finite-size charge corrections, 28 runs: 2 to 4 s each on 4 vCPUs, summing to 63 s.", "Its runs, timed or not, include those on the perfect crystal, and any on an element, but not those behind its hull of competing phases."]}}